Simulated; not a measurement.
{"formula": "Cs2AgBiBr6", "space_group": "Fm-3m", "property": "the electronic and static permittivities, Born charges and optical vibrations at Γ", "method": {"name": "the dielectric response, starting from the crystal as relaxed in LDA", "program": "our DFT code", "run_in": "LDA", "as_run": ["Our DFT code calculated the response to a field and the vibrations at Γ by perturbation theory in LDA, for the relaxed crystal."], "by_quantity": ["birefringence: LDA, of the electrons alone, at long wavelengths; in size", "refractive index: LDA, of the electrons alone, at long wavelengths"], "in_general": "Perturbation theory gives the electronic permittivity and, except in most magnets, the Born charges. Where it can't take the ground state's functional, another stands in. Harmonic vibrations give the ions' part. Against measurements, r²SCAN's electronic permittivity was typically 5% off (HSE06's 2%), at worst 31% high or 66% low, and the top frequency 3%. Across 120 crystals, r²SCAN's static permittivity was typically 4% off below 20, and 21% above. Our DFT code gives the electrons' response and force constants. A repeat uses VASP. Our own scripts take slopes where runs give only forces or Berry phases, impose symmetry and sum rules, find the modes, and apply Gonze and Lee's formulas."}, "notes": ["Our DFT code calculated the response to a field and the vibrations at Γ by perturbation theory in LDA, for the relaxed crystal."], "caution": "Some of these results are doubtful; see the notes after them.", "structure": {"cell": {"a": 10.997}, "sites": [["Cs", "8c", 0.25, 0.25, 0.25], ["Ag", "4a", 0, 0, 0], ["Bi", "4b", 0.5, 0.5, 0.5], ["Br", "24e", 0.2445, 0, 0]], "relaxed_in": "LDA", "starting_structure": "a calculated one from the Materials Project"}, "values": {"electronic_permittivity": 5.93, "static_permittivity": null, "refractive_index": 2.435, "birefringence": 0, "lowest_optical_vibration_at_Γ_in_cm⁻¹": -22, "highest_vibration_at_Γ_without_the_longitudinal_shift_in_cm⁻¹": 187, "highest_vibration_at_Γ_with_the_longitudinal_shift_in_cm⁻¹": 190}, "notes_on_the_results": {"notes": ["Electronic permittivity ε∞, with the ions held: 5.93. Well below the gap and above the vibrations, the mean gives a refractive index of 2.435.", "Born charges in e, as means over directions: Cs +1.36, Ag +1.72, Bi +4.94, Br −1.56 (principal values −3.12, −0.79 and −0.79).", "The static permittivity is too unsure to count as a result. A vibration at Γ is imaginary, at 22i cm⁻¹, so in LDA the crystal would distort, unless zero-point motion or heat holds it. The ions' response holds only at a minimum. Moving the atoms along the vibration at 22i cm⁻¹ would lower the space group to I4/m, R-3 or C2/m, or further, depending on how its components are combined. As calculated, the static permittivity would be 14.7.", "Optical vibrations at Γ, without the longitudinal shift, in cm⁻¹: 22i (×3), 34 (×3), 34* (×3), 38 (×3), 50* (×3), 64 (×3), 111* (×3), 146 (×2), 163* (×3), 187. Those marked * are infrared-active. The lowest one's kinetic energy is 100% Br, and the highest one's 100% Br. With the field that a long polar wave brings, the highest frequency in any direction is 190 cm⁻¹, and that vibration's kinetic energy is 70% Br and 23% Bi."], "on_the_method": {"caveats": ["The static permittivity is too unsure to count as a result. A vibration at Γ is imaginary, at 22i cm⁻¹, so in LDA the crystal would distort, unless zero-point motion or heat holds it."]}}, "run_times": {"this_calculation": ["Our DFT code, LDA DFPT Γ-point phonons, permittivity and Born charges with their ground state (10 atoms, 4×4×4 k-mesh, 4×4×4 k-mesh for the field's response in a reduced basis): 2.1 min on 16 vCPUs (AMD EPYC).", "Our DFT code, LDA DFPT Γ-point phonons with their ground state (10 atoms, 6×6×6 k-mesh): 76 s on 16 vCPUs (AMD EPYC).", "Together these used 54 vCPU-minutes."]}}